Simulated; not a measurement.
{"formula": "CdSiAsP", "space_group": "I2_12_12_1", "property": "point defect", "of": {"defect": "interstitial H"}, "method": {"name": "r²SCAN supercell at one k-point, searched from several starting structures in PBEsol, corrected for its size, and set against HSE06's band edges", "program": "VASP 6.6.1, with our DFT code for the band edges and the permittivity, and pydefect 0.10.1 for the correction", "known_error": "Hydrogen's levels were 0.07 eV from measured ones on average in eight semiconductors; formation energies were 0.5 eV off for Schottky and Frenkel pairs, nearly all in halides, and a like calculation of neutral oxygen vacancies was 0.8 eV off."}, "notes": ["Charges from +1 to −1 were calculated, in a supercell of 48 atoms whose images lie 10.7 Å apart. There, at one mean-value k-point, away from Γ, VASP relaxed eleven defect structures with PBEsol, and then, with r²SCAN, the best at each charge that the defect held. A relaxation stops, often at its first step in the second functional, once it is predicted to gain under 4 meV more in the first or 8 meV in the second, and that gain is counted. One that runs out of steps may have up to 50 meV left. The size correction (after Kumagai and Oba) uses a static permittivity of 12.6 to 13.2 by axis.", "H₂ is taken as no richer than at 1000 K and 1 bar, and all else is at 0 K.", "Only its likeliest places were calculated, so a lower one may have been missed. Only the nearest neighbours are listed, so longer bonds may be left out.", "The remaining notes are on the crystal's structure and ground state.", "The gap in r²SCAN is typically 20 to 30% too narrow, by our tests."], "structure": {"cell": {"a": 5.766, "b": 5.846, "c": 10.705}, "sites": [["Cd", "4c", 0, 0.25, 0.1173], ["Si", "4c", 0, 0.25, 0.6208], ["As", "4a", 0.2884, 0, 0.25], ["P", "4b", 0.25, 0.5485, 0]], "relaxed_in": "r²SCAN", "starting_structure": "a calculated one, made by putting other elements into a structure from the Materials Project or the Crystallography Open Database and relaxing it with the learned potential PET-OMat"}, "values": {"host_band_gap_eV": 1.85, "stable_charges": [1, -1], "transition_levels": [{"charges": "+1/-1", "above_valence_band_eV": 1.18, "below_conduction_band_eV": 0.67}], "formation_energy_with_fermi_level_at_valence_band_top_eV": {"+1": 0.54, "-1": 2.89}, "formation_energy_with_fermi_level_in_mid_gap_eV": 1.46, "growth_for_these_energies": {"favours_the_defect": "most", "chemical_potentials_from_elements_at_0_K_eV": {"H": -0.71}, "in_equilibrium_with": ["H₂ gas at 1000 K and 1 bar"]}}, "ground_state": {"method": "r²SCAN", "program": "our DFT code", "energy_above_hull_meV_per_atom": 6, "magnetic_order": "none"}, "notes_on_the_results": {"notes": ["Aligned by the mean electrostatic potential, HSE06's valence-band top lies 0.25 eV below r²SCAN's, and its conduction-band bottom 0.11 eV above r²SCAN's, whose gap is 1.49 eV with the supercell's settings. Unless it is said below, a deep level stays put while those edges move, so its depth changes by that edge's shift.", "The level (+1/−1) takes more than one electron at once (negative U), and there the charge 0 lies 0.65 eV higher by a hydrogen-like estimate.", "At a charge of +1, it has 1 P at 1.42 Å. At a charge of −1, it has 1 Si at 1.53 Å."]}, "run_times": {"this_property": ["Our DFT code, r²SCAN single point (8 atoms, 72 k-points): 8 s on 4 vCPUs (AMD EPYC).", "Our DFT code, HSE06 single point with band energies (8 atoms, 75 k-points, bands at 5 k-points): 75 s on 16 vCPUs (AMD EPYC).", "Our DFT code, r²SCAN single point with band energies (8 atoms, 5×5×5 k-mesh, bands at 4 k-points): 13 s on 4 vCPUs (AMD EPYC).", "Our DFT code, r²SCAN DFPT Γ-point phonons, permittivity and Born charges with their ground state (8 atoms, 128 k-points, further k-points of its own for the field's response): 43 s on 16 vCPUs (AMD EPYC).", "pydefect, finite-size charge corrections, 11 runs: 2 to 3 s each on 4 vCPUs (AMD EPYC), summing to 29 s.", "Its runs, timed or not, include those on the perfect crystal, and any on an element, but not those behind its hull of competing phases."]}}